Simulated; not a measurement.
{"formula": "ZnAs2", "space_group": "P2_1/c", "property": "quasiparticle band gap", "method": {"name": "G₀W₀ from r²SCAN, without phonons or spin–orbit coupling, but for the values that name the coupling", "program": "dft", "known_error": "In our tests on 44 semiconductors without heavy atoms, none an oxide, G₀W₀ from r²SCAN missed the measured band gap by 0.15 eV on average, and was more often too wide."}, "notes": ["For the gap with spin–orbit coupling, each band edge is moved as the coupling moves it in r²SCAN.", "The DFT code gives the quasiparticle levels, and our own scripts extrapolate them in plane waves and k-points and interpolate them onto a denser mesh of k-points.", "Coordinates of k are in the reciprocal axes of the conventional cell."], "caution": "Some of these results are doubtful; see the notes after them.", "structure": {"cell": {"a": 9.274, "b": 7.69, "c": 8.015, "beta": 102.48}, "sites": [["Zn", "4e", 0.0817, 0.2493, 0.3946], ["Zn", "4e", 0.3888, 0.6002, 0.2232], ["As", "4e", 0.067, 0.7442, 0.8924], ["As", "4e", 0.2377, 0.5127, 0.4329], ["As", "4e", 0.2434, 0.5082, 0.9364], ["As", "4e", 0.3852, 0.5759, 0.7194]], "relaxed_in": "r²SCAN", "starting_structure": "a measured one from the Crystallography Open Database"}, "values": {"band_gap_eV": 1.0, "gap_type": "direct, or nearly so", "valence_top_at": "Γ", "conduction_bottom_at": "Γ", "least_direct_gap_eV": 1.0, "numerical_error_eV": 0.06, "quasiparticle_weight_at_valence_top": 0.76, "quasiparticle_weight_at_conduction_bottom": 0.77, "gap_between_the_same_states_in_r²SCAN_eV": 0.51, "gap_between_the_same_states_with_bare_exchange_eV": 5.3, "band_gap_with_spin_orbit_eV": 0.99, "least_direct_gap_with_spin_orbit_eV": 0.99}, "measured": ["The measured band gap is 1.05 eV, a direct gap, at an unstated temperature, from exciton absorption spectra, taken here to be of the form with space group P2_1/c (quoted by Yeshchenko et al., arXiv:cond-mat/0103388, 2001).", "A measured gap includes the effects of vibrations and of spin–orbit coupling, which usually narrow it, and an optical one is lower again by the exciton's binding. Where the gap is indirect, a value that isn't said to be direct or indirect may be the lowest direct gap.", "Measured: band gap 0.9 eV (298 K).", "Measured: band gap 0.92 eV.", "Measured: band gap 0.98 eV (300 K, exciton line in transmission plus binding energy).", "Measured: band gap 1.05 eV (monoclinic, exciton optical spectroscopy)."], "ground_state": {"method": "r²SCAN", "program": "dft", "energy_above_hull_meV_per_atom": 0, "band_gap_eV": 0.52, "magnetic_order": "none"}, "notes_on_the_results": {"notes": ["Other k-points, in another valley or along a flat band, lie so near an edge in energy that whether the gap is direct is too close to tell. Taken at face value, the valence band is 0.04 eV lower at a point near k = (0, 0.4, 0) than at Γ.", "On 24 k-points, with the screening and the empty bands cut off at 100 eV, G₀W₀'s gap is an unconverged 0.95 eV. Extrapolating the mesh, from 12 and 24 points, changes that by +0.03 eV. Extrapolating the basis, by runs with harder PAW files and cutoffs of up to 260 eV on a coarser mesh, and by a remainder that is fitted to higher cutoffs in small cells, changes it by +0.02 eV. The numerical error is about ±0.06 eV, mostly from the basis.", "Spin–orbit coupling changes r²SCAN's gap by under 0.02 eV."]}, "run_times": {"this_property": ["G₀W₀@r²SCAN quasiparticle energies with their ground state, 2 runs (24 atoms): 32 s (6 k-points, 1,435 bands, 100 eV screening cutoff) and 38 s (1 k-point, 2,886 bands, 165 eV screening cutoff) on 16 vCPUs (AMD EPYC).", "G₀W₀@r²SCAN quasiparticle energies with their ground state, 3 runs (24 atoms): from 37 s (24 k-points, 1,435 bands, 100 eV screening cutoff) to 1.9 min (1 k-point, 5,513 bands, 260 eV screening cutoff) on 60 vCPUs (AMD EPYC), summing to 3.3 min.", "G₀W₀@r²SCAN quasiparticle energies with their ground state, 2 runs (24 atoms, 1 k-point): 16 s (1,435 bands, 100 eV screening cutoff) and 31 s (1,563 bands, 105 eV screening cutoff) on 4 vCPUs (AMD EPYC).", "r²SCAN single point with band energies, 2 runs (24 atoms, 40 k-points): 9 s (bands at 5 k-points) and 16 s (bands at 6 k-points) on 16 vCPUs (AMD EPYC).", "r²SCAN+SOC single point with band energies (24 atoms, 30 k-points, with a search for the band edges over many further k-points): 36 s on 16 vCPUs (AMD EPYC).", "Together these used 3.9 vCPU-hours."]}}